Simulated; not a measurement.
{"formula": "Co2Te3Se", "space_group": "C2/m", "property": "optical response and colour of a metal", "method": {"name": "r²SCAN+rVV10", "program": "dft", "known_error": "In our tests on 21 metals, its reflectance near 633 nm missed the measured one by 4 percentage points in the median, but by 19 to 28 in copper, TiN and AuAl₂, and in an earlier test by 38 in VN."}, "notes": ["The spectrum is that of independent particles, without local fields or spin–orbit coupling. The free electrons' damping isn't calculated, but taken as 0.1 eV. The transitions between bands are smeared by 0.1 eV, and their lifetimes, which would smooth peaks and dips, are left out.", "A reflectance is a flat surface's at normal incidence, and the colour is that of its mirror reflection in daylight. They and ε are means over polarisations. The film is free-standing and has that mean ε, and the sunlight is AM1.5G. The sphere is far smaller than the wavelength, and a value for a range is a mean over photon energy. The dip is the lowest clear local minimum from 390 to 750 nm, and its place is only rough.", "Local fields would change ε most for light polarised perpendicular to its layers.", "The lowest plasmon is taken as the first energy at which ε₁ rises through zero with an ε₂ under 2, or under 5 if that zero is sharp. The strongest peak of energy loss can lie far higher. Over 8 eV ε₁ often grazes zero, so the plasmon can be many eV wide, and another zero could have counted. Its energy hasn't been tested against measurement."], "structure": {"cell": {"a": 12.623, "b": 3.677, "c": 12.698, "beta": 119.6}, "sites": [["Co", "4i", 0.2473, 0, 0.3687], ["Co", "4i", 0.2483, 0, 0.867], ["Te", "4i", 0.1298, 0, 0.4846], ["Te", "4i", 0.1326, 0, 0.984], ["Te", "4i", 0.3806, 0, 0.7709], ["Se", "4i", 0.3583, 0, 0.2635]], "relaxed_in": "r²SCAN+rVV10", "starting_structure": "a calculated one from the Alexandria database"}, "values": {"unscreened_plasma_energy_of_free_electrons_eV": 3.88, "least_unscreened_plasma_energy_over_polarisations_eV": 2.73, "polarisation_of_plasmon_and_onset": "in the direction in which the crystal conducts best", "lowest_plasmon_eV": 19.45, "interband_onset_eV": null, "reflectance_percent": {"450 nm": 51, "550 nm": 53, "633 nm": 51, "650 nm": 50}, "permittivity_at_633_nm": {"ε1": 2.5, "ε2": 19}, "dip_in_reflectance": {"wavelength_nm": 690, "reflectance_percent": 49}, "interband_ε2": {"0.5 eV": 35, "0.75 eV": 28, "1 eV": 26, "1.25 eV": 23, "1.5 eV": 18, "2 eV": 19, "3 eV": 9.0, "5 eV": 6.2}, "colour_CIELAB": {"L*": 78, "a*": -3, "b*": 2, "C*": 3}, "sunlight_absorbed_by_an_opaque_piece_percent": 45, "daylight_through_a_10_nm_film_percent": 24, "width_of_hyperbolic_range_eV": 0.0, "absorption_of_a_small_sphere_in_water_um2_per_um3": {"400 to 700 nm": 18, "700 to 1350 nm": 6.5}, "mean_interband_ε2_from_800_to_2500_nm": 25}, "ground_state": {"method": "r²SCAN+rVV10", "program": "dft", "energy_above_hull_meV_per_atom": 40, "magnetic_order": "none"}, "notes_on_the_results": {"notes": ["The free electrons' plasma energy is 3.88 eV (4.6 along b, 4.0 at 8° from c and 2.7 nearly perpendicular to the bc plane). The plasmon is given for light polarised in the direction in which the crystal conducts best. That polarisation's ε₁ first rises through zero at 1.55 eV, but with an ε₂ of 19 that is too damped to count as a plasmon. The lowest zero that is sharp, or has little loss, is the plasmon at 19.45 eV.", "For light polarised in the direction in which the crystal conducts best, the ε₂ of the transitions between bands is already over 1 at 0.3 eV, the lowest energy that is looked at, so no onset is given. A clear window, in which it stays under 1 just above the plasmon, is looked for only where the plasmon lies under 5 eV.", "At 633 nm, depending on the polarisation, the reflectance runs from 45 to 54%, a contrast of 10 points by the unrounded values.", "The absorption of a small sphere of it in water has no strong, clear peak between 0.5 and 5 eV, but rises to 66 μm² per μm³ by 5 eV. The sphere's plasmon needs ε₁ near −3.5 and a small ε₂.", "From 2.01 eV to 3.91 eV, ε₁ is negative for one polarisation and positive for another, and that is the widest of several such stretches. But to count as hyperbolic it has to be larger in size than ε₂ in both, and no such range is 0.05 eV wide. Within that stretch it comes nearest at 2.98 eV, where ε is −3.2 + 9.1i along c and 3.2 + 8.9i perpendicular to the bc plane."]}, "run_times": {"this_property": ["r²SCAN+rVV10 single point with independent-particle optics (12 atoms, 240 k-points, 120-point k-mesh for the optics, 193 bands, k·p interpolation between the k-points): 70 s on 16 vCPUs (AMD EPYC)."]}}